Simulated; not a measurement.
{"material": "Ru(0001) on HfO₂(210) (polar orthorhombic hafnia structure)", "family": "metal films on oxides and halides", "design": {"metal": "Ru(0001)", "substrate": "o-HfO2(210)"}, "interface": "Ru(0001) on HfO₂(210) (polar orthorhombic hafnia structure)", "metal_structure": "hcp", "model": "A clean film on a clean face, at 0 K. It is strained to a common cell with at least six of its atoms to a layer, and never to a smaller one or a multiple of that, even where the two lattices match, so it usually meets the face at many different sites. The work of adhesion is the work to part them, or twice the metal's surface energy if that is less. The contact angle follows from it by the Young–Dupré equation.", "method": "r²SCAN+rVV10 with PAW at 450 eV, in the DFT code. The learned potential PET-MAD searched for the face's reconstruction and the film's placing, and DFT relaxed the lowest that it found, with the ceramic's lower half held and the film's outer layers rigid. There is no dipole correction. Each material's crystal and surface energy, and an insulator's band edges, were calculated once beforehand, and aren't among this design's timed runs.", "check_against_measurements": {"summary": "The work of adhesion was compared with published wetting, mostly read at second hand (Harding 1970, Ogino 1973, Li 1992, Gladkikh 2015, and others). Nearly all is of liquid drops, whose works were divided by 0.78, the median ratio of the liquids' measured tensions to the calculated surface energies. On 46 pairs, changes were 0.73 J/m² off, against 0.84 for predicting none, but changes of substrate alone were no better than predicting none, and Fe, Co and Ni on silica came out about 1 J/m² too low. So the least change is supported only for a change of metal. A single contact angle, fitted to all pairs, does better, at 0.60. Pairs that reacted in the laboratory were left out, though some are allowed here, such as Ti on MgO. The angle was not scored, and the height and the barrier are unchecked. Three pairs that were found later, on Y₂O₃ and BaTiO₃, were missed by 0.4 to 0.6 J/m², and leave those figures nearly as they are. Only 16 of the listed crystals were compared, so the rest are unchecked, as are films of Sb, Bi and compounds.", "properties": {"work of adhesion": {"bar": "missed, with an error in a change of 0.73 J/m² where at most 0.45 was allowed, and 73% of signs right where 80% were needed", "least_change_taken_as_resolved": "0.8 J/m²"}}, "failed": {"a work of adhesion's change between two substrates": "an error in a change of 0.68 J/m², against a bar of 0.45 and 0.60 for predicting no change"}}, "known_limit": "The work to part is the strained film's, while the metal's surface energy is the unstrained one. The contact angle, the cap on the work of adhesion and any interface energy therefore mix the two, and may be biased where the strain changes the film's area by over 5%, as it does in this cell. The size of that bias wasn't calculated.", "work_of_adhesion_J_per_m2": 1.65, "work_to_part_J_per_m2": 1.65, "work_to_part_before_sides_relax_J_per_m2": 2.09, "work_to_part_by_PET_MAD_J_per_m2": 1.1, "given_back_as_sides_relax_J_per_m2": {"film": 0.08, "ceramic": 0.36}, "contact_angle_degrees": 119, "metal_surface_energy_J_per_m2": 3.24, "ceramic_surface_energy_mean_of_both_faces_J_per_m2": 1.91, "first_layer_above_highest_ceramic_atom_angstrom": 1.78, "first_layer_to_nearest_ceramic_atom": {"Ru–O": {"least_angstrom": 2.05, "mean_angstrom": 2.68, "film_atoms": 17, "film_atoms_near_the_least": 7, "near_means_within_angstrom": 0.35}, "Ru–Hf": {"least_angstrom": 2.63, "mean_angstrom": 3.17, "film_atoms": 17, "film_atoms_near_the_least": 6, "near_means_within_angstrom": 0.35}}, "in_the_top_angstrom_of_a_cell_of_the_bare_face": "4 O and 2 Hf", "area_angstrom2": 114.2, "film_principal_strains": [0.0694, -0.0019], "angle_as_laid_between_film_shortest_in_plane_bond_and_face_shortest_repeat_degrees": 14.0, "k_mesh": [3, 2, 1], "electron_barrier_with_HSE06_edges_eV": 2.67, "ceramic_HSE06_gap_on_its_mesh_eV": 6.14, "barrier_range_over_the_middle_atoms_eV": 0.71, "barrier_definition": "The bulk's HSE06 conduction edge, lined up on the electrostatic potential at the slab's middle atoms, less the slab's r²SCAN+rVV10 Fermi level. The range is the span of those atoms' line-ups. That span is between single sites of a thin, relaxed slab, and isn't the mean's error. In 173 test designs the innermost atoms alone moved the mean by at most about 0.25 eV.", "bulk_HSE06_and_r2SCAN_edges_seconds_on_16_CPUs": 103, "crystals": ["HfO₂ is indexed in Pca21, with a = 5.230 Å, b = 5.018 Å, c = 5.045 Å, as DFT relaxed it. It started from the Materials Project's entry mp-685097, which PET-MAD relaxed first."], "structure_relaxed_by_PET_MAD": {"cell_angstrom": [[0.0, -10.09, 0.0], [11.317, -5.045, 0.0], [0.0, 0.0, 27.972]], "elements": ["O", "O", "Hf", "Hf", "Hf", "Hf", "O", "O", "O", "O", "O", "O", "O", "O", "O", "O", "O", "O", "Hf", "Hf", "Hf", "Hf", "O", "O", "O", "O", "Hf", "Hf", "Hf", "Hf", "O", "O", "O", "O", "O", "O", "O", "O", "O", "O", "O", "O", "Hf", "Hf", "Hf", "Hf", "O", "O", "O", "O", "Hf", "Hf", "Hf", "Hf", "O", "O", "O", "O", "O", "O", "O", "O", "O", "O", "O", "O", "Hf", "Hf", "Hf", "Hf", "O", "O", "O", "O", "Hf", "Hf", "Hf", "Hf", "O", "O", "O", "O", "O", "O", "O", "O", "O", "O", "O", "O", "Hf", "Hf", "Hf", "Hf", "O", "O", "Ru", "Ru", "Ru", "Ru", "Ru", "Ru", "Ru", "Ru", "Ru", "Ru", "Ru", "Ru", "Ru", "Ru", "Ru", "Ru", "Ru", "Ru", "Ru", "Ru", "Ru", "Ru", "Ru", "Ru", "Ru", "Ru", "Ru", "Ru", "Ru", "Ru", "Ru", "Ru", "Ru", "Ru", "Ru", "Ru", "Ru", "Ru", "Ru", "Ru", "Ru", "Ru", "Ru", "Ru", "Ru", "Ru", "Ru", "Ru", "Ru", "Ru", "Ru", "Ru", "Ru", "Ru", "Ru", "Ru", "Ru", "Ru", "Ru", "Ru", "Ru", "Ru", "Ru", "Ru", "Ru", "Ru", "Ru", "Ru"], "positions_angstrom": [[10.199, -9.206, 5.508], [10.199, -14.25, 5.508], [0.212, -8.022, 6.302], [0.212, -2.978, 6.302], [5.941, -9.956, 6.146], [5.941, -4.911, 6.146], [4.4, -8.933, 5.5], [4.4, -3.888, 5.5], [7.528, -8.741, 6.277], [7.528, -3.696, 6.277], [7.642, -6.174, 6.505], [7.642, -11.219, 6.505], [1.828, -9.152, 6.467], [1.828, -4.107, 6.467], [1.839, -6.641, 6.583], [1.839, -1.596, 6.583], [5.186, -6.652, 6.861], [5.186, -11.697, 6.861], [3.476, -7.803, 6.874], [3.476, -2.758, 6.874], [9.126, -9.978, 7.008], [9.126, -4.933, 7.008], [10.366, -6.66, 7.223], [10.366, -11.705, 7.223], [5.681, -9.193, 7.959], [5.681, -4.148, 7.959], [7.016, -7.485, 7.928], [7.016, -12.53, 7.928], [1.586, -10.247, 8.193], [1.586, -5.202, 8.193], [11.048, -9.111, 8.012], [11.048, -14.156, 8.012], [3.173, -8.876, 8.583], [3.173, -3.831, 8.583], [3.252, -6.34, 8.79], [3.252, -11.385, 8.79], [8.513, -8.822, 8.686], [8.513, -13.867, 8.686], [8.553, -6.32, 8.994], [8.553, -11.365, 8.994], [0.805, -6.847, 9.258], [0.805, -1.802, 9.258], [10.24, -7.563, 9.221], [10.24, -12.608, 9.221], [4.739, -10.086, 9.523], [4.739, -5.041, 9.523], [5.848, -6.874, 9.529], [5.848, -11.919, 9.529], [1.332, -9.38, 10.25], [1.346, -4.329, 10.25], [2.487, -7.615, 10.279], [2.473, -2.572, 10.291], [8.356, -10.053, 10.566], [8.358, -5.006, 10.562], [6.47, -9.351, 10.548], [6.464, -4.302, 10.565], [10.002, -8.81, 10.849], [10.016, -13.863, 10.838], [10.082, -6.289, 11.15], [10.095, -11.328, 11.093], [4.01, -8.866, 11.044], [4.008, -3.819, 11.05], [4.097, -6.351, 11.224], [4.064, -11.399, 11.245], [7.6, -6.591, 11.823], [7.588, -11.645, 11.826], [5.746, -7.649, 11.565], [5.733, -2.6, 11.577], [0.289, -10.071, 11.864], [0.292, -5.021, 11.87], [1.569, -6.725, 11.862], [1.468, -1.736, 11.884], [8.235, -9.204, 12.634], [8.241, -4.142, 12.598], [9.426, -7.49, 12.751], [9.46, -12.531, 12.692], [3.85, -10.229, 12.877], [3.849, -5.222, 12.882], [2.043, -9.273, 12.908], [2.069, -4.224, 13.001], [5.473, -9.075, 13.159], [5.452, -4.027, 13.201], [5.501, -6.553, 13.31], [5.457, -11.596, 13.348], [10.92, -8.742, 13.262], [10.92, -13.792, 13.255], [10.957, -6.248, 13.733], [11.042, -11.306, 13.541], [3.06, -6.628, 14.145], [2.902, -1.408, 14.207], [1.284, -7.563, 13.747], [1.238, -2.512, 13.8], [7.016, -10.397, 13.698], [7.018, -5.33, 13.642], [8.337, -6.798, 14.395], [8.459, -11.827, 14.37], [6.088, -17.549, 16.191], [5.481, -14.792, 16.166], [4.876, -12.182, 16.163], [4.169, -9.486, 16.253], [3.436, -16.917, 16.145], [8.767, -18.09, 16.159], [8.236, -15.468, 16.154], [7.558, -12.744, 16.143], [6.767, -10.02, 16.332], [11.417, -18.829, 16.214], [10.891, -16.078, 16.067], [10.199, -13.446, 16.188], [9.381, -20.876, 16.16], [14.135, -19.271, 16.232], [13.662, -16.536, 16.182], [12.808, -13.978, 16.259], [12.035, -21.383, 16.217], [7.32, -18.558, 18.246], [6.626, -15.948, 18.183], [5.987, -13.286, 18.188], [5.238, -10.692, 18.27], [4.621, -18.032, 18.222], [9.892, -19.296, 18.204], [9.348, -16.586, 18.204], [8.608, -13.903, 18.186], [7.958, -11.246, 18.242], [12.591, -19.842, 18.249], [11.989, -17.142, 18.167], [11.247, -14.562, 18.212], [10.591, -11.84, 18.223], [3.946, -15.411, 18.211], [3.342, -12.694, 18.214], [13.942, -15.081, 18.27], [13.296, -22.466, 18.212], [6.159, -17.539, 20.344], [5.493, -14.868, 20.344], [4.827, -12.198, 20.344], [4.162, -9.527, 20.344], [3.496, -16.946, 20.344], [8.822, -18.133, 20.344], [8.156, -15.462, 20.344], [7.49, -12.791, 20.344], [6.824, -10.12, 20.344], [11.484, -18.726, 20.344], [10.819, -16.055, 20.344], [10.153, -13.384, 20.344], [9.487, -20.804, 20.344], [14.147, -19.32, 20.344], [13.482, -16.649, 20.344], [12.816, -13.978, 20.344], [12.15, -21.397, 20.344], [7.268, -18.627, 22.472], [6.603, -15.956, 22.472], [5.937, -13.286, 22.472], [5.271, -10.615, 22.472], [4.605, -18.034, 22.472], [9.931, -19.221, 22.472], [9.265, -16.55, 22.472], [8.6, -13.879, 22.472], [7.934, -11.208, 22.472], [12.594, -19.814, 22.472], [11.928, -17.143, 22.472], [11.262, -14.473, 22.472], [10.597, -11.802, 22.472], [3.94, -15.363, 22.472], [3.274, -12.692, 22.472], [13.925, -15.066, 22.472], [13.26, -22.485, 22.472]]}, "structure_relaxed_by_DFT": {"cell_angstrom": [[0.0, -10.09, 0.0], [11.317, -5.045, 0.0], [0.0, 0.0, 27.972]], "elements": ["O", "O", "Hf", "Hf", "Hf", "Hf", "O", "O", "O", "O", "O", "O", "O", "O", "O", "O", "O", "O", "Hf", "Hf", "Hf", "Hf", "O", "O", "O", "O", "Hf", "Hf", "Hf", "Hf", "O", "O", "O", "O", "O", "O", "O", "O", "O", "O", "O", "O", "Hf", "Hf", "Hf", "Hf", "O", "O", "O", "O", "Hf", "Hf", "Hf", "Hf", "O", "O", "O", "O", "O", "O", "O", "O", "O", "O", "O", "O", "Hf", "Hf", "Hf", "Hf", "O", "O", "O", "O", "Hf", "Hf", "Hf", "Hf", "O", "O", "O", "O", "O", "O", "O", "O", "O", "O", "O", "O", "Hf", "Hf", "Hf", "Hf", "O", "O", "Ru", "Ru", "Ru", "Ru", "Ru", "Ru", "Ru", "Ru", "Ru", "Ru", "Ru", "Ru", "Ru", "Ru", "Ru", "Ru", "Ru", "Ru", "Ru", "Ru", "Ru", "Ru", "Ru", "Ru", "Ru", "Ru", "Ru", "Ru", "Ru", "Ru", "Ru", "Ru", "Ru", "Ru", "Ru", "Ru", "Ru", "Ru", "Ru", "Ru", "Ru", "Ru", "Ru", "Ru", "Ru", "Ru", "Ru", "Ru", "Ru", "Ru", "Ru", "Ru", "Ru", "Ru", "Ru", "Ru", "Ru", "Ru", "Ru", "Ru", "Ru", "Ru", "Ru", "Ru", "Ru", "Ru", "Ru", "Ru"], "positions_angstrom": [[10.199, -9.206, 5.508], [10.199, -14.25, 5.508], [0.212, -8.022, 6.302], [0.212, -2.978, 6.302], [5.941, -9.956, 6.146], [5.941, -4.911, 6.146], [4.4, -8.933, 5.5], [4.4, -3.888, 5.5], [7.528, -8.741, 6.277], [7.528, -3.696, 6.277], [7.642, -6.174, 6.505], [7.642, -11.219, 6.505], [1.828, -9.152, 6.467], [1.828, -4.107, 6.467], [1.839, -6.641, 6.583], [1.839, -1.596, 6.583], [5.186, -6.652, 6.861], [5.186, -11.697, 6.861], [3.476, -7.803, 6.874], [3.476, -2.758, 6.874], [9.126, -9.978, 7.008], [9.126, -4.933, 7.008], [10.366, -6.66, 7.223], [10.366, -11.705, 7.223], [5.681, -9.193, 7.959], [5.681, -4.148, 7.959], [7.016, -7.485, 7.928], [7.016, -12.53, 7.928], [1.586, -10.247, 8.193], [1.586, -5.202, 8.193], [11.048, -9.111, 8.012], [11.048, -14.156, 8.012], [3.173, -8.876, 8.583], [3.173, -3.831, 8.583], [3.252, -6.34, 8.79], [3.252, -11.385, 8.79], [8.513, -8.822, 8.686], [8.513, -13.867, 8.686], [8.553, -6.32, 8.994], [8.553, -11.365, 8.994], [0.805, -6.847, 9.258], [0.805, -1.802, 9.258], [10.24, -7.563, 9.221], [10.24, -12.608, 9.221], [4.739, -10.086, 9.523], [4.739, -5.041, 9.523], [5.848, -6.874, 9.529], [5.848, -11.919, 9.529], [1.339, -9.386, 10.215], [1.354, -4.344, 10.255], [2.49, -7.616, 10.282], [2.481, -2.577, 10.288], [8.371, -10.052, 10.582], [8.37, -5.002, 10.558], [6.481, -9.36, 10.535], [6.47, -4.319, 10.553], [10.025, -8.81, 10.851], [10.034, -13.869, 10.809], [10.091, -6.296, 11.118], [10.126, -11.324, 11.129], [4.018, -8.861, 11.024], [4.016, -3.817, 11.041], [4.1, -6.347, 11.226], [4.067, -11.397, 11.222], [7.616, -6.603, 11.798], [7.613, -11.677, 11.781], [5.75, -7.648, 11.565], [5.746, -2.597, 11.563], [0.297, -10.078, 11.837], [0.335, -5.034, 11.911], [1.558, -6.744, 11.847], [1.477, -1.744, 11.857], [8.249, -9.211, 12.614], [8.27, -4.14, 12.564], [9.441, -7.504, 12.727], [9.474, -12.538, 12.694], [3.86, -10.243, 12.858], [3.869, -5.216, 12.888], [2.056, -9.3, 12.826], [2.09, -4.212, 12.983], [5.487, -9.085, 13.11], [5.492, -4.035, 13.173], [5.521, -6.566, 13.317], [5.462, -11.609, 13.316], [10.925, -8.754, 13.298], [10.932, -13.791, 13.212], [10.968, -6.24, 13.668], [11.128, -11.316, 13.657], [3.055, -6.618, 14.096], [2.925, -1.412, 14.175], [1.331, -7.635, 13.754], [1.247, -2.5, 13.786], [7.004, -10.397, 13.677], [7.038, -5.331, 13.604], [8.38, -6.77, 14.362], [8.472, -11.822, 14.332], [6.062, -17.524, 16.152], [5.432, -14.76, 16.109], [4.792, -12.179, 16.128], [4.132, -9.461, 16.196], [3.389, -16.902, 16.109], [8.736, -18.059, 16.135], [8.164, -15.485, 16.112], [7.51, -12.697, 16.101], [6.718, -10.005, 16.264], [11.402, -18.774, 16.132], [10.858, -16.018, 16.028], [10.147, -13.393, 16.154], [9.31, -20.868, 16.127], [14.126, -19.26, 16.146], [13.604, -16.508, 16.146], [12.776, -13.984, 16.201], [11.958, -21.322, 16.125], [7.265, -18.577, 18.184], [6.577, -15.914, 18.13], [5.938, -13.271, 18.122], [5.218, -10.646, 18.201], [4.561, -18.012, 18.151], [9.864, -19.257, 18.142], [9.289, -16.556, 18.162], [8.564, -13.89, 18.13], [7.893, -11.208, 18.188], [12.581, -19.792, 18.15], [11.916, -17.132, 18.108], [11.222, -14.506, 18.152], [10.538, -11.819, 18.156], [3.909, -15.372, 18.148], [3.26, -12.697, 18.147], [13.911, -15.039, 18.216], [13.218, -22.454, 18.134], [6.116, -17.514, 20.234], [5.45, -14.843, 20.234], [4.785, -12.172, 20.234], [4.119, -9.501, 20.234], [3.453, -16.92, 20.234], [8.779, -18.107, 20.234], [8.113, -15.436, 20.234], [7.448, -12.765, 20.234], [6.782, -10.095, 20.234], [11.442, -18.701, 20.234], [10.776, -16.03, 20.234], [10.11, -13.359, 20.234], [9.445, -20.778, 20.234], [14.105, -19.294, 20.234], [13.439, -16.623, 20.234], [12.773, -13.952, 20.234], [12.108, -21.371, 20.234], [7.226, -18.602, 22.362], [6.56, -15.931, 22.362], [5.894, -13.26, 22.362], [5.229, -10.589, 22.362], [4.563, -18.008, 22.362], [9.889, -19.195, 22.362], [9.223, -16.524, 22.362], [8.557, -13.854, 22.362], [7.892, -11.183, 22.362], [12.551, -19.789, 22.362], [11.886, -17.118, 22.362], [11.22, -14.447, 22.362], [10.554, -11.776, 22.362], [3.897, -15.337, 22.362], [3.232, -12.666, 22.362], [13.883, -15.04, 22.362], [13.217, -22.459, 22.362]]}, "run_times": ["search of a film's placings with PET-MAD (164 atoms): 116 s on 16 vCPUs (Intel Xeon).", "r²SCAN+rVV10 relaxation of a slab, 5 runs (68 to 164 atoms): 69 to 533 s each on 16 vCPUs (AMD EPYC, Intel Xeon).", "r²SCAN+rVV10 levels of a slab (164 atoms): 453 s on 16 vCPUs (AMD EPYC)."]}